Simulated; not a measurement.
{"formula": "Ca2AgGaF8", "space_group": "Cmmm", "property": "infrared spectrum", "method": {"name": "r²SCAN, from the harmonic vibrations at Γ and the Born charges", "program": "dft", "known_error": "In our tests of r²SCAN on 200 measured infrared and Raman lines of 41 crystals, half of the frequencies were within 1.6% and nine in ten within 7%, soft ones worst, but no intensity was compared with a measurement."}, "notes": ["By symmetry, the optical modes are 5Ag + 3B1g + 4B2g + 3B3g, seen in Raman spectra alone; 6B1u + 6B2u + 5B3u, seen in infrared spectra alone; and Au, seen in neither.", "Only a few kinds of bond are examined in naming a mode's motion, so it may also stretch others.", "The lines are at their harmonic, transverse frequencies. Stability away from Γ wasn't calculated. Intensities are areas, averaged over directions and for a mole of the formula as it's written. A relative one has the largest as 100, and is null where symmetry forbids the line. Brackets give the direction of the field that is absorbed. Only the main shares of the kinetic energy are given.", "The remaining notes are on the crystal's structure and ground state.", "r²SCAN puts Cu's and Ag's filled d levels too high, so such a compound's gap is typically 1 to 2 eV too narrow, and can close."], "caution": "Some of these results are doubtful; see the notes after them.", "structure": {"cell": {"a": 6.958, "b": 7.041, "c": 7.173}, "sites": [["Ag", "2a", 0, 0, 0], ["Ca", "4l", 0, 0.5, 0.2543], ["Ga", "2d", 0, 0, 0.5], ["F", "4g", 0.3158, 0, 0], ["F", "4h", 0.2787, 0, 0.5], ["F", "8n", 0, 0.1866, 0.3117]], "relaxed_in": "r²SCAN", "starting_structure": "a calculated one from the Alexandria database"}, "values": {"infrared_active_lines": 17, "strongest_line_cm-1": 318, "its_intensity_km_per_mol": 585, "total_intensity_km_per_mol": 3026, "highest_polar_longitudinal_frequency_cm-1": 573, "lines": [{"frequency_cm-1": 25, "symmetry": "B1g", "relative_intensity": null, "raman_active": true, "kinetic_energy": "F 100%"}, {"frequency_cm-1": 38, "symmetry": "B2u (∥ b)", "relative_intensity": 3, "raman_active": false, "kinetic_energy": "Ag 69%, F 21%"}, {"frequency_cm-1": 68, "symmetry": "B2g", "relative_intensity": null, "raman_active": true, "kinetic_energy": "Ca 52%, F 48%"}, {"frequency_cm-1": 83, "symmetry": "B1g", "relative_intensity": null, "raman_active": true, "kinetic_energy": "F 100%"}, {"frequency_cm-1": 91, "symmetry": "B1u (∥ c)", "relative_intensity": 0, "raman_active": false, "kinetic_energy": "Ag 61%, Ca 22%, F 17%"}, {"frequency_cm-1": 91, "symmetry": "B3u (∥ a)", "relative_intensity": 11, "raman_active": false, "kinetic_energy": "F 49%, Ag 38%"}, {"frequency_cm-1": 103, "symmetry": "B2u (∥ b)", "relative_intensity": 6, "raman_active": false, "kinetic_energy": "F 84%"}, {"frequency_cm-1": 123, "symmetry": "B3g", "relative_intensity": null, "raman_active": true, "kinetic_energy": "F 68%, Ca 32%", "motion": "turns GaF₆ groups"}, {"frequency_cm-1": 155, "symmetry": "B2g", "relative_intensity": null, "raman_active": true, "kinetic_energy": "F 74%, Ca 26%"}, {"frequency_cm-1": 157, "symmetry": "B1u (∥ c)", "relative_intensity": 20, "raman_active": false, "kinetic_energy": "F 45%, Ga 22%, Ca 21%", "motion": "stretches Ag–F"}, {"frequency_cm-1": 163, "symmetry": "Au", "relative_intensity": null, "raman_active": false, "kinetic_energy": "F 100%", "motion": "bends GaF₆ groups"}, {"frequency_cm-1": 186, "symmetry": "B3u (∥ a)", "relative_intensity": 49, "raman_active": false, "kinetic_energy": "Ca 46%, F 24%, Ag 20%"}, {"frequency_cm-1": 210, "symmetry": "B2u (∥ b)", "relative_intensity": 28, "raman_active": false, "kinetic_energy": "F 83%", "motion": "bends GaF₆ groups"}, {"frequency_cm-1": 242, "symmetry": "B3g", "relative_intensity": null, "raman_active": true, "kinetic_energy": "Ca 60%, F 40%"}, {"frequency_cm-1": 259, "symmetry": "B2u (∥ b)", "relative_intensity": 20, "raman_active": false, "kinetic_energy": "F 78%, Ga 21%", "motion": "bends GaF₆ groups"}, {"frequency_cm-1": 270, "symmetry": "B1g", "relative_intensity": null, "raman_active": true, "kinetic_energy": "F 100%", "motion": "bends GaF₆ groups"}, {"frequency_cm-1": 271, "symmetry": "B3u (∥ a)", "relative_intensity": 6, "raman_active": false, "kinetic_energy": "Ga 50%, Ca 25%, F 20%"}, {"frequency_cm-1": 279, "symmetry": "B2g", "relative_intensity": null, "raman_active": true, "kinetic_energy": "F 100%", "motion": "bends GaF₆ groups"}, {"frequency_cm-1": 282, "symmetry": "B1u (∥ c)", "relative_intensity": 6, "raman_active": false, "kinetic_energy": "F 77%, Ga 19%", "motion": "bends GaF₆ groups"}, {"frequency_cm-1": 295, "symmetry": "Ag", "relative_intensity": null, "raman_active": true, "kinetic_energy": "F 61%, Ca 39%", "motion": "bends GaF₆ groups"}, {"frequency_cm-1": 295, "symmetry": "B2u (∥ b)", "relative_intensity": 32, "raman_active": false, "kinetic_energy": "Ca 58%, Ga 24%, F 18%"}, {"frequency_cm-1": 300, "symmetry": "B2g", "relative_intensity": null, "raman_active": true, "kinetic_energy": "F 78%, Ca 22%"}, {"frequency_cm-1": 318, "symmetry": "B1u (∥ c)", "relative_intensity": 100, "raman_active": false, "kinetic_energy": "F 64%, Ca 19%, Ga 17%", "motion": "bends GaF₆ groups"}, {"frequency_cm-1": 319, "symmetry": "Ag", "relative_intensity": null, "raman_active": true, "kinetic_energy": "F 53%, Ca 47%"}, {"frequency_cm-1": 365, "symmetry": "Ag", "relative_intensity": null, "raman_active": true, "kinetic_energy": "F 100%", "motion": "stretches Ga–F antisymmetrically"}, {"frequency_cm-1": 365, "symmetry": "B1u (∥ c)", "relative_intensity": 21, "raman_active": false, "kinetic_energy": "F 80%, Ca 16%"}, {"frequency_cm-1": 381, "symmetry": "B3u (∥ a)", "relative_intensity": 52, "raman_active": false, "kinetic_energy": "F 82%", "motion": "stretches Ag–F"}, {"frequency_cm-1": 401, "symmetry": "B3g", "relative_intensity": null, "raman_active": true, "kinetic_energy": "F 92%", "motion": "stretches Ga–F antisymmetrically"}, {"frequency_cm-1": 416, "symmetry": "B3u (∥ a)", "relative_intensity": 52, "raman_active": false, "kinetic_energy": "F 87%", "motion": "stretches Ga–F antisymmetrically"}, {"frequency_cm-1": 441, "symmetry": "Ag", "relative_intensity": null, "raman_active": true, "kinetic_energy": "F 88%", "motion": "stretches Ag–F"}, {"frequency_cm-1": 489, "symmetry": "B2u (∥ b)", "relative_intensity": 73, "raman_active": false, "kinetic_energy": "F 78%, Ga 20%", "motion": "stretches Ga–F antisymmetrically"}, {"frequency_cm-1": 526, "symmetry": "B1u (∥ c)", "relative_intensity": 38, "raman_active": false, "kinetic_energy": "F 80%, Ga 20%", "motion": "stretches Ga–F antisymmetrically"}, {"frequency_cm-1": 559, "symmetry": "Ag", "relative_intensity": null, "raman_active": true, "kinetic_energy": "F 98%", "motion": "stretches Ga–F symmetrically"}]}, "ground_state": {"method": "r²SCAN", "program": "dft", "energy_above_hull_meV_per_atom": 51, "magnetic_order": "none"}, "notes_on_the_results": {"notes": ["The Born charges, as means over directions and each element's atoms, are 1.23 for Ag, 2.41 for Ca, 3.05 for Ga and −1.14 for F. A line's dipole needn't follow from the mean Born charges, since their principal values run from 0.78 to 1.47 for Ag and from −1.60 to −0.73 for F.", "The lowest vibration at Γ, at 25 cm⁻¹, is too near zero to tell whether the crystal would distort."]}, "run_times": {"this_property": ["r²SCAN DFPT Γ-point phonons, permittivity and Born charges with their ground state (12 atoms, 72 k-points, further k-points of its own for the field's response): 27 s on 16 vCPUs (Intel Xeon)."]}}